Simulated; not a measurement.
{"series": "As on Si's site in β-Si3N4, at each charge, as a scatterer of heat", "what_changes": "the charge", "about": "These values are gathered from the members' own records, and the series may have further members that aren't given here. A pair of members is compared in the methods that have both. The methods disagree on it if two put it in opposite orders, each by more than any stated margin, and it's otherwise too close to tell if one is within that margin. Signs are counted likewise. A percentage is null where the mean size is within the margin. Agreement between methods doesn't show that they're right.", "quantities": [{"quantity": "the thermal resistivity that 1e20 defects per cm³ add at 300 K, in m K/kW", "methods_and_checks": ["Each value is from VASP's force constants in that method, our T-matrix for one defect, and phono3py's Boltzmann equation, with our own sum over the three lowest branches. HSE06 and PBEsol take part of their force constants from r²SCAN, so the three aren't independent. Scattering by free carriers is left out, and for dopants that give them the measured added resistivity is typically four times r²SCAN's. For other impurities r²SCAN's is typically off by a factor of 1.6, either way. Both missed our pass mark of 1.5. Defects nearly always lower the conductivity, so the tally of signs says little here."], "members": [{"member": "a charge of +1", "note": "Our conductivity of pure β-Si3N4 is 1.5 to 2 times the measured one.", "r²SCAN": 3.66, "HSE06": 3.59, "PBEsol": 4.24}, {"member": "a charge of −1", "note": "In r²SCAN the guest has moved 1.5 Å off the site of the Si that it replaces, so it isn't a plain substitution, and is more like an interstitial beside a vacancy. Our conductivity of pure β-Si3N4 is 1.5 to 2 times the measured one.", "r²SCAN": 6.82, "HSE06": 6.86, "PBEsol": 8.09}, {"member": "a charge of −3", "note": "In r²SCAN the guest has moved 1.9 Å off the site of the Si that it replaces, so it isn't a plain substitution, and is more like an interstitial beside a vacancy. Our conductivity of pure β-Si3N4 is 1.5 to 2 times the measured one.", "r²SCAN": 9.99, "HSE06": 10.3, "PBEsol": 12.7}], "agreement": {"all methods": {"on_each_member's_sign": {"agree": 3, "disagree": 0}, "on_each_pair's_order": {"agree": 3, "disagree": 0}}, "HSE06 against r²SCAN": {"on_each_member's_sign": {"agree": 3, "disagree": 0}, "on_each_pair's_order": {"agree": 3, "disagree": 0}, "mean_difference": 0.0933, "mean_absolute_difference_as_percent_of_the_mean_size": 2.1, "mean_absolute_difference_in_changes_between_members_as_percent_of_their_mean_size": 6.0}, "PBEsol against r²SCAN": {"on_each_member's_sign": {"agree": 3, "disagree": 0}, "on_each_pair's_order": {"agree": 3, "disagree": 0}, "mean_difference": 1.52, "mean_absolute_difference_as_percent_of_the_mean_size": 22.3, "mean_absolute_difference_in_changes_between_members_as_percent_of_their_mean_size": 33.6}}}, {"quantity": "the fall in the conductivity, as a mean over directions, at 300 K with 1e20 defects per cm³, in per cent", "methods_and_checks": ["Each value is from VASP's force constants in that method, our T-matrix for one defect, and phono3py's Boltzmann equation, with our own sum over the three lowest branches. HSE06 and PBEsol take part of their force constants from r²SCAN, so the three aren't independent. Scattering by free carriers is left out, and for dopants that give them the measured added resistivity is typically four times r²SCAN's. For other impurities r²SCAN's is typically off by a factor of 1.6, either way. Both missed our pass mark of 1.5. Defects nearly always lower the conductivity, so the tally of signs says little here."], "members": [{"member": "a charge of +1", "note": "Our conductivity of pure β-Si3N4 is 1.5 to 2 times the measured one.", "r²SCAN": 43.3, "HSE06": 42.7, "PBEsol": 41.1}, {"member": "a charge of −1", "note": "In r²SCAN the guest has moved 1.5 Å off the site of the Si that it replaces, so it isn't a plain substitution, and is more like an interstitial beside a vacancy. Our conductivity of pure β-Si3N4 is 1.5 to 2 times the measured one.", "r²SCAN": 58.6, "HSE06": 58.7, "PBEsol": 57.1}, {"member": "a charge of −3", "note": "In r²SCAN the guest has moved 1.9 Å off the site of the Si that it replaces, so it isn't a plain substitution, and is more like an interstitial beside a vacancy. Our conductivity of pure β-Si3N4 is 1.5 to 2 times the measured one.", "r²SCAN": 67.5, "HSE06": 68.0, "PBEsol": 67.7}], "agreement": {"margin": 1.0, "all methods": {"on_each_member's_sign": {"agree": 3, "disagree": 0}, "on_each_pair's_order": {"agree": 3, "disagree": 0}}, "HSE06 against r²SCAN": {"on_each_member's_sign": {"agree": 3, "disagree": 0}, "on_each_pair's_order": {"agree": 3, "disagree": 0}, "mean_difference": 0.0, "mean_absolute_difference_as_percent_of_the_mean_size": 0.7, "mean_absolute_difference_in_changes_between_members_as_percent_of_their_mean_size": 4.5}, "PBEsol against r²SCAN": {"on_each_member's_sign": {"agree": 3, "disagree": 0}, "on_each_pair's_order": {"agree": 3, "disagree": 0}, "mean_difference": -1.17, "mean_absolute_difference_as_percent_of_the_mean_size": 2.3, "mean_absolute_difference_in_changes_between_members_as_percent_of_their_mean_size": 9.9}}}, {"quantity": "the guest's mean stiffness against being moved alone, as a change in per cent from that of the atom that it replaces", "methods_and_checks": ["Each value is from VASP's force constants in that method, our T-matrix for one defect, and phono3py's Boltzmann equation, with our own sum over the three lowest branches. HSE06 and PBEsol take part of their force constants from r²SCAN, so the three aren't independent. Scattering by free carriers is left out, and for dopants that give them the measured added resistivity is typically four times r²SCAN's. For other impurities r²SCAN's is typically off by a factor of 1.6, either way. Both missed our pass mark of 1.5."], "members": [{"member": "a charge of +1", "note": "Our conductivity of pure β-Si3N4 is 1.5 to 2 times the measured one.", "r²SCAN": 13.0, "HSE06": 15.0, "PBEsol": 11.0}, {"member": "a charge of −1", "note": "In r²SCAN the guest has moved 1.5 Å off the site of the Si that it replaces, so it isn't a plain substitution, and is more like an interstitial beside a vacancy. Our conductivity of pure β-Si3N4 is 1.5 to 2 times the measured one.", "r²SCAN": -38.0, "HSE06": -36.0, "PBEsol": -40.0}, {"member": "a charge of −3", "note": "In r²SCAN the guest has moved 1.9 Å off the site of the Si that it replaces, so it isn't a plain substitution, and is more like an interstitial beside a vacancy. Our conductivity of pure β-Si3N4 is 1.5 to 2 times the measured one.", "r²SCAN": -57.0, "HSE06": -56.0, "PBEsol": -59.0}], "agreement": {"margin": 2.0, "all methods": {"on_each_member's_sign": {"agree": 3, "disagree": 0}, "on_each_pair's_order": {"agree": 3, "disagree": 0}}, "HSE06 against r²SCAN": {"on_each_member's_sign": {"agree": 3, "disagree": 0}, "on_each_pair's_order": {"agree": 3, "disagree": 0}, "mean_difference": 1.67, "mean_absolute_difference_as_percent_of_the_mean_size": 4.6, "mean_absolute_difference_in_changes_between_members_as_percent_of_their_mean_size": 1.4}, "PBEsol against r²SCAN": {"on_each_member's_sign": {"agree": 3, "disagree": 0}, "on_each_pair's_order": {"agree": 3, "disagree": 0}, "mean_difference": -2.0, "mean_absolute_difference_as_percent_of_the_mean_size": 5.6, "mean_absolute_difference_in_changes_between_members_as_percent_of_their_mean_size": 0.0}}}]}